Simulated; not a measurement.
{"compound": "C10H14GeN2", "formula": "C10H14GeN2", "g_per_mol": 234.9, "smiles": "CC(C)(C)[N]1[Ge][NH]c2ccccc21", "crystal": "The start is a measured structure (at 153 K, Krupski et al., 2015, doi:10.1021/om5012616; COD 4085475). As it's used here, it's in P-1 and is made of molecules, with 16 C10H14GeN2 in a primitive cell.", "method": "Plane-wave PAW DFT in VASP 6.6.1, at 520 eV, without spin–orbit coupling. rev-vdW-DF2 relaxed the crystal, with its cell and in its starting symmetry unless a mode at Γ proved clearly unstable, and the free molecule. r²SCAN-D4, r²SCAN+rVV10 and, in all but the dearest crystals, PBE0-D4 are single points on those structures. The compound is taken to stay this crystal and to evaporate whole: melting, other crystal forms, the loss of a ligand and decomposition weren't calculated, so a value doesn't show that it can be sublimed. Each molecule is in a cube that keeps it over 9 Å from its images, with a dipole correction. The crystal's k-mesh is 1×1×1 for its energies, in a primitive cell of 15.4×15.5×18.4 Å, and repeats over at least 10.5 Å for its relaxation. PBE0's exact exchange is cut off at 7 Å in both phases. No larger or smaller molecule was tried in the vapour. Its vibrations weren't calculated, so it has no vapour pressure, and the crystal's stability is untested.", "known_errors": ["In a check against measurements, rev-vdW-DF2 met our marks for enthalpies and temperatures, but missed our mark for changes between like compounds. They're mostly halides, carbonyls, cyclopentadienyls and β-diketonates, with no amide or alkoxide. Some vibrations, single points and gases' shapes were redone after its first scores.", "On 69 measured crystals the enthalpy's mean error was 13% in rev-vdW-DF2, 13% in r²SCAN-D4, 19% in r²SCAN+rVV10 and 11% in PBE0-D4, with biases of +8%, +3%, +17% and +3%. Part of that is the measurements', as two of one compound differ by 13% on average, in the 39 that have several. In rev-vdW-DF2 the change between 92 like pairs was off by 14 kJ/mol (81% of its mean size), with the right sign in 40 of the 53 changes of 10 kJ/mol or more.", "On 29, the kelvins at which a measured pressure is reached were off by 8%, 12%, 8% and 12%, in that order of methods, and the pressures by a mean 1.0, 1.6, 1.0 and 1.7 powers of ten. For the 16 metal-organics, hypothetical packings included, log10 of the calculated pressure over the measured one averaged +1.2, +1.9, +0.1 and +2.4, and 9 M(acac)3's entropies of sublimation were 12 to 20% too high, which r²SCAN+rVV10's high enthalpies offset.", "Hypothetical packings were off by 24% in 25 enthalpies and 15% in 6 temperatures, in rev-vdW-DF2. The worst temperature, ZrBr4's, was off by -44%.", "A second DFT program, our DFT code, repeated 44 early crystals' static energies on the same structures. It differed by a mean 1.5% in r²SCAN+rVV10, but was always lower in rev-vdW-DF2: by 4 to 7% for compounds with carbon, and by up to 18% for halides.", "In small crystals, 680 eV (six tested) or finer grids (five) moved the static energies by 0.6% at most. Another 3 Å on the least vacuum and the mesh's least repeat (eleven) moved them by up to 0.3%, or 2% in SbI3. A larger cell for the vibrations moved six crystals' entropies by up to 1.6%, and their lowest optical modes by up to 7%, but in 39 whose first cell had forces of over 0.04 eV/Å it moved the entropy by up to 6%, and in 17 of those a low mode by 10 to 58%. ", "For a random 30 early molecules of over 35 atoms, a longer search of the gas's shapes, from another seed, gained at most 0.6 kJ/mol (0.3% of the static energy). "], "spin": {"net_unpaired_electrons": "0", "about": "No other spin of the crystal's own molecule was calculated."}, "sublimation": [{"change": "C10H14GeN2, crystal → C10H14GeN2, gas", "static_energy_kJ_per_mol": {"rev-vdW-DF2": 99.0, "r²SCAN-D4": 97.4, "r²SCAN+rVV10": 105.2, "PBE0-D4": 100.0, "range": "7.8 kJ/mol, 8% of their mean size"}, "enthalpy_at_298_K_kJ_per_mol_guessed_as_2RT_less": {"rev-vdW-DF2": 94.0, "r²SCAN-D4": 92.5, "r²SCAN+rVV10": 100.2, "PBE0-D4": 95.1, "range": "7.7 kJ/mol, 8% of their mean size"}}], "parts_of_the_first_static_energy_kJ_per_mol": {"parting_the_rigid_molecules_in_rev-vdW-DF2": 99.9, "their_relaxing_in_the_gas_in_rev-vdW-DF2": -0.9, "the_D4_term_of_r²SCAN-D4": 57.9, "the_D4_term_of_PBE0-D4": 99.5}, "in_rev-vdW-DF2": {"mean_bonds_Å": {"measured": {"Ge–N": 1.857}, "relaxed_crystal": {"Ge–N": 1.894}, "gas": {"Ge–N": 1.888}}, "crystal": {"density_g_per_cm3": 1.508, "short_contacts_between_molecules_Å": {"Ge···Ge": 3.73, "Ge···H": 2.81, "C···H": 2.3}, "space_group": "P-1", "hall_symbol": "-P 1", "cell_Å_and_degrees": [15.395, 15.546, 18.443, 77.376, 74.248, 89.996], "fractional_sites": "Ge 0.2684 0.4357 0.6447; Ge 0.8285 0.1004 0.8419; Ge 0.3764 0.7671 0.1691; Ge 0.1828 0.7762 0.6640; Ge 0.6115 0.3535 0.3422; Ge 0.9466 0.4397 0.3314; Ge 0.4969 0.0167 0.8476; Ge 0.2923 0.1052 0.1737; N 0.2564 0.4233 0.7502; N 0.1744 0.3431 0.6809; N 0.8440 0.1416 0.7357; N 0.9258 0.0286 0.8083; N 0.3593 0.7602 0.2746; N 0.2814 0.6753 0.2060; N 0.1279 0.7274 0.7689; N 0.2507 0.8486 0.7037; N 0.6666 0.3654 0.2366; N 0.5377 0.4433 0.3064; N 0.9600 0.4885 0.2267; N 0.0403 0.3669 0.2920; N 0.5461 0.0295 0.7409; N 0.4209 0.1065 0.8160; N 0.2433 0.0636 0.2804; N 0.3656 0.1825 0.2042; C 0.0926 0.2882 0.9246; C 0.0463 0.2422 0.8875; C 0.1644 0.3484 0.8806; C 0.0704 0.2559 0.8071; C 0.1890 0.3635 0.7997; C 0.1421 0.3175 0.7609; C 0.1561 0.2023 0.6425; C 0.1954 0.3433 0.5442; C 0.0407 0.3194 0.6343; C 0.1405 0.3015 0.6276; C 0.9938 0.0745 0.5652; C 0.0410 0.0123 0.6044; C 0.9276 0.1200 0.6070; C 0.0228 0.9943 0.6847; C 0.9084 0.1026 0.6879; C 0.9555 0.0385 0.7287; C 0.9160 0.9746 0.9458; C 0.9500 0.8707 0.8590; C 0.0657 0.9932 0.8487; C 0.9651 0.9671 0.8632; C 0.1977 0.6232 0.4495; C 0.1525 0.5758 0.4126; C 0.2674 0.6857 0.4055; C 0.1764 0.5895 0.3322; C 0.2922 0.7004 0.3244; C 0.2472 0.6520 0.2859; C 0.2626 0.5341 0.1674; C 0.1480 0.6514 0.1594; C 0.3028 0.6747 0.0694; C 0.2477 0.6334 0.1528; C 0.1679 0.7726 0.9470; C 0.2361 0.8405 0.9121; C 0.1299 0.7325 0.9013; C 0.2670 0.8690 0.8319; C 0.1599 0.7609 0.8204; C 0.2296 0.8301 0.7838; C 0.4142 0.8993 0.6620; C 0.3237 0.9200 0.5683; C 0.2917 0.0102 0.6668; C 0.3195 0.9190 0.6525; C 0.6265 0.5124 0.0626; C 0.5544 0.5563 0.1003; C 0.6664 0.4483 0.1062; C 0.5217 0.5374 0.1806; C 0.6336 0.4276 0.1873; C 0.5602 0.4721 0.2264; C 0.4586 0.4308 0.4430; C 0.4832 0.5779 0.3531; C 0.3715 0.4612 0.3464; C 0.4634 0.4791 0.3599; C 0.1116 0.4399 0.0486; C 0.1563 0.3709 0.0833; C 0.0449 0.4806 0.0945; C 0.1359 0.3429 0.1635; C 0.0235 0.4530 0.1754; C 0.0694 0.3837 0.2119; C 0.0663 0.2070 0.3326; C 0.0291 0.3003 0.4279; C 0.1798 0.3261 0.3317; C 0.0796 0.3007 0.3437; C 0.5002 0.1829 0.5726; C 0.4297 0.2260 0.6132; C 0.5409 0.1164 0.6133; C 0.3993 0.2039 0.6938; C 0.5109 0.0930 0.6944; C 0.4394 0.1369 0.7366; C 0.2554 0.1214 0.8612; C 0.3676 0.2393 0.8665; C 0.3476 0.0914 0.9543; C 0.3484 0.1405 0.8723; C 0.2915 0.1296 0.4479; C 0.3604 0.1952 0.4068; C 0.2507 0.0836 0.4077; C 0.3886 0.2162 0.3261; C 0.2786 0.1036 0.3265; C 0.3483 0.1711 0.2838; C 0.5295 0.2338 0.1554; C 0.4068 0.3435 0.1536; C 0.4352 0.2403 0.0656; C 0.4336 0.2496 0.1471; H 0.0729 0.2769 0.9877; H 0.9899 0.1948 0.9219; H 0.2028 0.3847 0.9076; H 0.0322 0.2187 0.7810; H 0.2925 0.4585 0.7743; H 0.2287 0.1927 0.6344; H 0.1332 0.1726 0.6013; H 0.1194 0.1658 0.7010; H 0.1873 0.4150 0.5285; H 0.1722 0.3125 0.5039; H 0.2680 0.3326 0.5352; H 0.9953 0.2926 0.6923; H 0.0171 0.2897 0.5935; H 0.0332 0.3912 0.6196; H 0.0087 0.0872 0.5023; H 0.0927 0.9763 0.5717; H 0.8900 0.1694 0.5779; H 0.0611 0.9452 0.7124; H 0.8080 0.1883 0.7104; H 0.9433 0.9284 0.9873; H 0.8429 0.9573 0.9601; H 0.9252 0.0417 0.9543; H 0.8769 0.8526 0.8741; H 0.9788 0.8268 0.9007; H 0.9816 0.8578 0.8018; H 0.1073 0.9890 0.7910; H 0.0929 0.9488 0.8915; H 0.0738 0.0614 0.8549; H 0.1786 0.6111 0.5126; H 0.0972 0.5271 0.4473; H 0.3038 0.7234 0.4330; H 0.1394 0.5511 0.3062; H 0.3952 0.7961 0.2983; H 0.3353 0.5237 0.1583; H 0.2387 0.5050 0.1263; H 0.2264 0.4979 0.2260; H 0.1023 0.6223 0.2168; H 0.1255 0.6239 0.1169; H 0.1401 0.7231 0.1473; H 0.2967 0.7467 0.0539; H 0.2778 0.6453 0.0292; H 0.3749 0.6618 0.0605; H 0.1447 0.7507 0.0099; H 0.2661 0.8716 0.9482; H 0.0767 0.6792 0.9272; H 0.3200 0.9219 0.8073; H 0.0769 0.6788 0.7912; H 0.4209 0.9018 0.7192; H 0.4648 0.9480 0.6187; H 0.4312 0.8332 0.6521; H 0.3433 0.8561 0.5542; H 0.3745 0.9718 0.5297; H 0.2583 0.9351 0.5561; H 0.2255 0.0235 0.6558; H 0.3421 0.0616 0.6272; H 0.2865 0.0162 0.7261; H 0.6512 0.5285 0.9995; H 0.5231 0.6068 0.0662; H 0.7230 0.4129 0.0787; H 0.4660 0.5738 0.2070; H 0.7188 0.3308 0.2124; H 0.4431 0.3593 0.4522; H 0.4043 0.4565 0.4837; H 0.5223 0.4403 0.4574; H 0.5479 0.5882 0.3658; H 0.4294 0.6020 0.3956; H 0.4872 0.6193 0.2957; H 0.3680 0.4929 0.2880; H 0.3177 0.4867 0.3878; H 0.3569 0.3896 0.3556; H 0.1291 0.4623 0.9857; H 0.2086 0.3387 0.0471; H 0.0093 0.5347 0.0688; H 0.1731 0.2899 0.1879; H 0.9254 0.5391 0.2046; H 0.9938 0.1890 0.3446; H 0.0934 0.1596 0.3735; H 0.1005 0.1987 0.2742; H 0.0370 0.3650 0.4417; H 0.0568 0.2508 0.4667; H 0.9562 0.2824 0.4408; H 0.2213 0.3294 0.2722; H 0.2075 0.2767 0.3707; H 0.1870 0.3910 0.3452; H 0.5235 0.2017 0.5094; H 0.3979 0.2786 0.5816; H 0.5962 0.0816 0.5835; H 0.3445 0.2396 0.7225; H 0.5975 0.9956 0.7145; H 0.2502 0.1521 0.8030; H 0.2023 0.1470 0.9029; H 0.2416 0.0495 0.8712; H 0.4333 0.2496 0.8776; H 0.3149 0.2620 0.9107; H 0.3693 0.2817 0.8101; H 0.3311 0.0199 0.9645; H 0.2961 0.1176 0.9968; H 0.4133 0.1008 0.9658; H 0.2698 0.1149 0.5110; H 0.3928 0.2308 0.4385; H 0.1965 0.0322 0.4382; H 0.4416 0.2685 0.2968; H 0.1922 0.0156 0.3069; H 0.5377 0.2413 0.2110; H 0.5786 0.2811 0.1094; H 0.5472 0.1666 0.1490; H 0.3405 0.3548 0.1423; H 0.4574 0.3925 0.1106; H 0.4025 0.3559 0.2109; H 0.4533 0.1737 0.0572; H 0.4871 0.2880 0.0230; H 0.3698 0.2541 0.0531"}, "gas": {"C10H14GeN2": {"search": "The learned potential OrbMol-v2 relaxed 16 shaken starts, with any groups turned, and no other isomer tried. DFT relaxed the shape that it has in the crystal's start, and the potential's lowest. They ended within 0.3 kJ/mol.", "dipole_D": 0.97, "structure_Å": "Ge 1.652 0.702 -0.525; N 1.744 -0.644 0.769; N -0.227 0.399 -0.401; C -0.900 -2.641 2.442; C -2.013 -2.078 1.806; C 0.376 -2.190 2.124; C -1.865 -1.069 0.856; C 0.540 -1.176 1.170; C -0.584 -0.590 0.512; C -0.469 2.156 -2.100; C -2.157 1.967 -0.298; C -1.994 0.206 -2.143; C -1.218 1.154 -1.209; H -1.032 -3.430 3.184; H -3.017 -2.429 2.053; H 1.258 -2.616 2.608; H -2.759 -0.664 0.390; H 2.590 -1.014 1.197; H -1.197 2.719 -2.702; H 0.220 1.647 -2.792; H 0.106 2.879 -1.501; H -2.863 2.548 -0.912; H -1.567 2.671 0.308; H -2.739 1.341 0.388; H -1.291 -0.311 -2.815; H -2.699 0.784 -2.760; H -2.563 -0.560 -1.602"}}}, "run_times": ["r²SCAN single point on a molecule, to choose its spin, in VASP (27 atoms): 57 s on 16 vCPUs (AMD EPYC).", "rev-vdW-DF2 relaxation of a crystal and its cell in VASP (432 atoms): 5,823 s on 32 vCPUs (AMD EPYC).", "single points on a crystal, up to r²SCAN+rVV10, in VASP (432 atoms): 1,684 s on 32 vCPUs (Intel Xeon).", "single points on a crystal, up to PBE0, in VASP (432 atoms): 6,377 s on 32 vCPUs (AMD EPYC).", "rev-vdW-DF2 single point on a molecule in its crystal's shape, in VASP, 8 runs (27 atoms): 52 to 96 s each on 16 vCPUs (AMD EPYC).", "a search of a molecule's shapes, with the learned potential OrbMol-v2 (27 atoms): 35 s on 8 vCPUs (AMD EPYC).", "rev-vdW-DF2 relaxation of a molecule in VASP, 2 runs (27 atoms): 224 to 380 s each on 16 vCPUs (AMD EPYC).", "single points on a molecule, up to r²SCAN+rVV10, in VASP (27 atoms): 264 s on 16 vCPUs (AMD EPYC).", "single points on a molecule, up to PBE0, in VASP (27 atoms): 180 s on 16 vCPUs (Intel Xeon)."]}